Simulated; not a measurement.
{"formula": "Ni3Pt4Si", "space_group": "I4/mmm", "property": "relaxed structure and formation energy", "method": {"name": "r²SCAN", "program": "our DFT code", "known_error": "On magnetic metals in our tests, it missed measured formation enthalpies by 0.08 eV per atom and volumes by 2% on average. Its competing phases and elements may have used any of our builds. Put on one zero, their energies agreed within 0.13 meV per atom in nine of ten, but about one magnetic run in fifty ended in another state."}, "notes": ["A learned potential took the relaxation's first steps, and DFT finished it. No distortion of lower symmetry was looked for, except any that an order of spins or orbitals brings, so the crystal may be unstable against one.", "The values with spin–orbit coupling rest on a further run, with no atom moved and the spins started along c. All the others leave it out. In our tests on six compounds, our DFT code and VASP differed by 0.01 eV per atom on average in the coupling's effect on the formation energy.", "The hull is built from a list of measured and predicted phases of these elements, in the same method. Most of those were relaxed by a learned potential and then loosely by DFT, which in a few left the potential's cell as it was.", "In our tests the cohesive energies of 22 transition metals missed by 0.4 eV per atom on average, and a compound carries its elements' errors in proportion.", "The states at the Fermi level are averaged over about 0.1 eV.", "A label such as Ni1 counts that element's sites, in the structure's order.", "The formation energy is relative to ferromagnetic fcc Ni, fcc Pt and diamond Si.", "Our list of phases has no other structure of this formula, so none was compared.", "r²SCAN can give a metal moments that are too large, or that the real one lacks, and can choose the wrong order."], "values": {"formation_energy_eV_per_atom": -0.286, "energy_above_hull_meV_per_atom": 74, "cohesive_energy_eV_per_atom": 5.45, "band_gap_eV": 0.0, "states_at_fermi_level_per_eV_per_atom": 1.0, "unenhanced_sommerfeld_coefficient_mJ_per_K2_per_mol_of_atoms": 2.36, "density_g_per_cm3": 15.53, "volume_Å3_per_atom": 13.16, "magnetic_order": "ferromagnetic", "kind_of_order_is_decided_in_this_method": true, "net_moment_μB_per_formula_unit": 3.12, "formation_energy_with_spin_orbit_eV_per_atom": -0.271, "band_gap_with_spin_orbit_eV": 0.0, "states_at_fermi_level_with_spin_orbit_per_eV_per_atom": 0.97, "dimensions_of_bonding": 3, "is_polar": false, "nearest_neighbours_Å": {"Ni–Pt": 2.58, "Pt–Si": 2.58}, "neighbours": {"Ni1": "8 Pt at 2.58 Å and 4 Si at 2.73 Å [cuboctahedron]", "Ni2": "8 Pt (4 at 2.64 and 4 at 2.66 Å) and 4 Ni at 2.73 Å [cuboctahedron]", "Pt": "6 Ni (2 at 2.58, 2 at 2.64 and 2 at 2.66 Å), 2 Si at 2.58 Å and 4 Pt at 2.73 Å [cuboctahedron]", "Si": "8 Pt at 2.58 Å and 4 Ni at 2.73 Å [cuboctahedron]"}, "shortest_distances_of_other_pairs_Å": {"Si–Si": 3.87}, "lowest_mixture_of_other_formulas": [{"formula": "NiPt", "space_group": "P4/mmm", "share_of_atoms": 0.375, "formation_energy_eV_per_atom": -0.132, "structure_is_from": "the Materials Project"}, {"formula": "Pt2Si", "space_group": "I4/mmm", "share_of_atoms": 0.375, "formation_energy_eV_per_atom": -0.769, "structure_is_from": "the Materials Project"}, {"formula": "Ni3Pt", "space_group": "Pm-3m", "share_of_atoms": 0.25, "formation_energy_eV_per_atom": -0.09, "structure_is_from": "the Materials Project"}], "energy_above_that_mixture_meV_per_atom": 74}, "structure": {"cell": {"a": 3.866, "c": 14.087}, "sites": [["Ni", "2a", 0, 0, 0], ["Ni", "4e", 0, 0, 0.2487], ["Pt", "8g", 0, 0.5, 0.1215], ["Si", "2b", 0, 0, 0.5]], "relaxed_in": "r²SCAN", "before_relaxation": {"source": "a calculated one from the Alexandria database", "space_group": "I4/mmm", "cell": {"a": 3.911, "c": 14.109}, "sites": [["Ni", "2a", 0, 0, 0], ["Ni", "4e", 0, 0, 0.2482], ["Pt", "8g", 0, 0.5, 0.1212], ["Si", "2b", 0, 0, 0.5]]}}, "run_times": {"relaxation_and_ground_state": ["The learned potential PET-OMat, first guess at the structure, which DFT may not use (8 atoms): 8 s on 4 vCPUs (Intel Xeon).", "Our DFT code, r²SCAN single point, 12 runs: from 9 s (8 atoms, 400 k-points, light settings) to 68 s (8 atoms, 972 k-points, spin-polarised) on 4 vCPUs (AMD EPYC), summing to 4.8 min.", "Our DFT code, r²SCAN single point, 5 runs (16 atoms, spin-polarised): from 13 s (200 k-points, light settings) to 30 s (486 k-points) on 16 vCPUs (AMD EPYC), summing to 1.8 min.", "Our DFT code, r²SCAN relaxation, 6 runs (spin-polarised): from 9 s (8 atoms, 400 k-points, 4 steps) to 43 s (8 atoms, 400 k-points, 5 steps) on 16 vCPUs, summing to 2.8 min.", "Our DFT code, r²SCAN single point with band energies (8 atoms, 972 k-points, bands at 184 k-points, spin-polarised): 21 s on 16 vCPUs (AMD EPYC).", "Our DFT code, r²SCAN single point with density of states (8 atoms, 243 k-points, 1,944-point k-mesh for the density of states, spin-polarised): 16 s on 16 vCPUs (AMD EPYC).", "Our DFT code, r²SCAN+SOC single point with density of states (8 atoms, 243 k-points, 1,944-point k-mesh for the density of states): 30 s on 16 vCPUs (AMD EPYC).", "Together these used 1.8 vCPU-hours."]}}